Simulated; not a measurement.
{"formula": "EuNiGe2", "space_group": "Cmcm", "property": "electric field gradients and quadrupole couplings", "method": {"name": "r²SCAN", "program": "our DFT code", "known_error": "In our tests on 74 crystals, none a known magnet or with a U, 83 quadrupole couplings lay typically 10% from the measured ones, but small ones can be far off, and in four salts with nearly degenerate d orbitals Fe's Mössbauer splittings were mostly 1.6 to 3 times too large."}, "notes": ["The gradients are for atoms at rest. Vzz is the tensor's principal value of largest size. A coupling is the size of eQVzz/h, for the isotope's tabulated quadrupole moment Q (Stone, IAEA, INDC(NDS)-0833, 2021). A site's number counts its element's sites in the structure's order.", "Spin–orbit coupling is left out, which can move the gradients at and beside Eu. In our tests it moved some heavy elements' by next to nothing, and Bi's in Bi₂Se₃ by over half.", "The gradient at Ni is less sure than the known error says. In our repeats of gradients over 0.3 × 10²¹ V/m² that passed our other checks, our DFT code's and VASP's sizes differed by over a quarter at 17 of 48 sites of Ni and 12 of 44 of Ir, against 4% of all others.", "We haven't compared a gradient at Eu with measurement, so the known error doesn't cover it.", "The gradients are those of the magnetic state, whose order, uneven filling of the orbitals or slight distortion can give a site a gradient or an asymmetry that the structure's symmetry forbids. Where it makes a site's atoms differ, the largest is given. An NQR line leaves out the hyperfine field of that order, which would split it.", "The remaining notes are on the crystal's structure and ground state.", "r²SCAN puts Eu's filled 4f levels too high, which narrows the gap of a compound of divalent Eu or closes it, and its volume can be 5% too small. It also binds trivalent Eu too weakly, by about 0.6 eV for each Eu atom beyond its usual error, in our test against measurement.", "r²SCAN can choose the wrong magnetic order in a metal."], "caution": "Some of these results are doubtful; see the notes after them.", "values": {"sites": {"Eu": {"Vzz_1e21_V_per_m2": 4.93, "asymmetry": 0.32, "Vzz_axis": "along b (towards a neighbouring Ni)", "isotope": "151Eu", "quadrupole_coupling_size_MHz": 108, "highest_NQR_line_MHz": 31.7}, "Ni": {"Vzz_1e21_V_per_m2": -1.88, "asymmetry": 0.94, "isotope": "61Ni", "quadrupole_coupling_size_MHz": 7.35, "highest_NQR_line_MHz": 4.18}, "Ge1": {"Vzz_1e21_V_per_m2": 7.63, "asymmetry": 0.22, "isotope": "73Ge", "quadrupole_coupling_size_MHz": 36.2, "highest_NQR_line_MHz": 6.01}, "Ge2": {"Vzz_1e21_V_per_m2": -8.75, "asymmetry": 0.45, "isotope": "73Ge", "quadrupole_coupling_size_MHz": 41.5, "highest_NQR_line_MHz": 6.79}}}, "structure": {"cell": {"a": 4.279, "b": 16.82, "c": 4.162}, "sites": [["Eu", "4c", 0, 0.1082, 0.25], ["Ni", "4c", 0, 0.318, 0.25], ["Ge", "4c", 0, 0.4564, 0.25], ["Ge", "4c", 0, 0.75, 0.25]], "relaxed_in": "r²SCAN", "starting_structure": "a calculated one from the Materials Project"}, "ground_state": {"method": "r²SCAN", "program": "our DFT code", "energy_above_hull_meV_per_atom": 0, "magnetic_order": "antiferromagnetic"}, "notes_on_the_results": {"notes": ["At Ni, Ge1 and Ge2, a coarser mesh of k-points may change the gradient by up to a quarter, or by 0.04 × 10²¹ V/m² where it is small.", "Where the asymmetry is near 1, Vzz's sign and axis say little."]}, "run_times": {"this_property": ["Our DFT code, r²SCAN single point with electric field gradients, 2 runs (16 atoms, spin-polarised): 90 s (288 k-points) and 5.5 min (640 k-points) on 16 vCPUs (AMD EPYC)."]}}